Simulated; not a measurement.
{"formula": "Zn3In3Ga8", "space_group": "Immm", "property": "electric field gradients and quadrupole couplings", "method": {"name": "r²SCAN", "program": "dft", "known_error": "In our tests on 74 crystals, 83 quadrupole couplings of various elements lay typically 10% from the measured ones, and within 25% four times in five, though small ones can be far off."}, "notes": ["The gradients are for atoms at rest. Vzz is the tensor's principal value of largest size. A coupling is the size of eQVzz/h, for the isotope's tabulated quadrupole moment Q (Stone, IAEA, INDC(NDS)-0833, 2021). A site's number counts its element's sites in the structure's order.", "Spin–orbit coupling is left out, which can move the gradients at and beside In. In our tests it moved some heavy elements' by next to nothing, and Bi's in Bi₂Se₃ by over half."], "caution": "Some of these results are doubtful; see the notes after them.", "structure": {"cell": {"a": 4.206, "b": 10.352, "c": 12.291}, "sites": [["Zn", "2a", 0, 0, 0], ["Zn", "4h", 0, 0.3052, 0.5], ["In", "2d", 0.5, 0, 0.5], ["In", "4j", 0.5, 0, 0.1835], ["Ga", "8l", 0, 0.1257, 0.3411], ["Ga", "8l", 0, 0.2112, 0.138]], "relaxed_in": "r²SCAN", "starting_structure": "a calculated one from the Alexandria database"}, "values": {"sites": {"Zn1": {"Vzz_1e21_V_per_m2": 1.55, "asymmetry": 0.77, "isotope": "67Zn", "quadrupole_coupling_size_MHz": 4.58, "highest_NQR_line_MHz": 1.26}, "Zn2": {"Vzz_1e21_V_per_m2": 1.8, "asymmetry": 0.1, "isotope": "67Zn", "quadrupole_coupling_size_MHz": 5.32, "highest_NQR_line_MHz": 1.59}, "In1": {"Vzz_1e21_V_per_m2": 4.87, "asymmetry": 0.59, "isotope": "115In", "quadrupole_coupling_size_MHz": 91.0, "highest_NQR_line_MHz": 14.7}, "In2": {"Vzz_1e21_V_per_m2": 2.42, "asymmetry": 0.29, "isotope": "115In", "quadrupole_coupling_size_MHz": 45.2, "highest_NQR_line_MHz": 7.48}, "Ga1": {"Vzz_1e21_V_per_m2": -2.28, "asymmetry": 0.8, "Vzz_axis": "along b (towards a neighbouring Ga)", "isotope": "69Ga", "quadrupole_coupling_size_MHz": 9.45, "highest_NQR_line_MHz": 5.21}, "Ga2": {"Vzz_1e21_V_per_m2": 1.77, "asymmetry": 0.42, "Vzz_axis": "towards a neighbouring Zn", "isotope": "69Ga", "quadrupole_coupling_size_MHz": 7.31, "highest_NQR_line_MHz": 3.76}}}, "ground_state": {"method": "r²SCAN", "program": "dft", "energy_above_hull_meV_per_atom": 71, "magnetic_order": "none"}, "notes_on_the_results": {"notes": ["By Löwdin's projections, Ga1's p orbital along the axis of Vzz holds 0.72 electrons, and the two across it 0.69 each on average; Ga2's p orbital along the axis of Vzz holds 0.77 electrons, and the two across it 0.74 each on average. These counts move charge from anions to cations, so they compare only between sites with like neighbours, and to about 0.03 electron. In our tests an imbalance of under 0.2 electron followed the gradient poorly.", "At Zn1, Zn2, In1 and In2, a coarser mesh of k-points may change the gradient by up to a quarter, or by 0.04 × 10²¹ V/m² where it is small.", "Where the asymmetry is near 1, Vzz's sign and axis say little."]}, "run_times": {"this_property": ["r²SCAN single point with electric field gradients, 2 runs (14 atoms): 19 s (324 k-points) and 25 s (768 k-points) on 16 vCPUs (Intel Xeon).", "r²SCAN single point (14 atoms, 324 k-points): 18 s on 16 vCPUs (Intel Xeon).", "Together these used 17 vCPU-minutes."]}}